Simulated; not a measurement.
{"material": "amorphous Si₄₆N₃₃H₂₁ at 2.543 g/cm³", "nominal_atomic_percent": {"H": 21.0, "N": 33.0, "Si": 46.0}, "how_its_cells_were_made": "Learned potentials (NEPs) cooled 6 melts of about 117 atoms (starting temperature 3400 to 4000 K) at 7.5 to 31 K/ps, at the stated density. Of several coolings of each, the amorphous one of lowest energy was annealed by the learned potential PET-MAD. The amorphous ones were 5 from NEP89 and 1 from the NEP fitted to PBEsol. VASP, in r²SCAN+rVV10 without spin, then relaxed each glass's atoms at 0 K. Springs hindered gas molecules from forming while it was hot. The density is an input. So fast a quench leaves far more dangling bonds than a real film has, and the composition may really crystallise or unmix.", "cell": "Number 6 of 6. One cell's values scatter about the glass's.", "atoms_in_the_cell": {"H": 24, "N": 38, "Si": 53}, "structure": {"method": "A learned potential's quench, last relaxed in r²SCAN+rVV10 by our DFT code.", "cubic_cell_side_angstrom": 11.012, "positions_angstrom": {"H": [[5.84, 5.62, 0.22], [6.61, 10.7, 7.9], [6.56, 3.66, 8.96], [0.08, 3.92, 0.15], [8.3, 8.07, 3.54], [8.77, 4.19, 0.96], [5.01, 10.12, 5.69], [3.98, 6.12, 4.1], [3.29, 0.26, 10.39], [3.04, 8.77, 5.26], [4.14, 1.79, 4.0], [4.37, 0.97, 8.38], [3.03, 3.61, 3.39], [3.07, 3.03, 5.71], [10.07, 8.97, 2.97], [4.49, 6.36, 2.02], [10.91, 1.08, 9.73], [3.37, 9.02, 3.54], [2.09, 7.52, 3.65], [1.55, 1.29, 0.5], [5.6, 1.33, 10.06], [8.25, 8.19, 1.45], [9.1, 6.18, 2.35], [6.31, 7.55, 1.24]], "N": [[3.18, 0.3, 2.27], [6.77, 9.97, 0.59], [8.09, 1.75, 7.28], [0.27, 0.42, 2.56], [9.71, 3.58, 4.94], [8.26, 0.2, 2.65], [5.68, 10.13, 3.19], [4.2, 9.04, 1.04], [7.48, 2.0, 4.57], [5.78, 1.39, 1.67], [9.67, 10.12, 0.59], [9.06, 2.93, 9.56], [0.3, 5.9, 5.96], [1.43, 8.12, 7.23], [6.3, 7.95, 5.09], [10.67, 7.55, 0.8], [9.13, 4.64, 7.62], [9.93, 7.22, 7.96], [1.19, 7.7, 3.23], [2.15, 10.68, 8.04], [9.15, 9.99, 7.51], [2.88, 8.54, 9.6], [1.5, 9.63, 0.77], [5.24, 2.14, 6.36], [5.58, 7.95, 9.78], [0.09, 9.16, 9.46], [9.65, 1.79, 0.92], [10.27, 8.5, 5.45], [9.85, 0.19, 4.96], [8.25, 8.62, 9.64], [7.63, 10.26, 5.24], [6.79, 4.07, 6.49], [4.28, 7.7, 7.25], [8.36, 0.38, 9.73], [3.55, 5.87, 9.25], [8.58, 6.1, 5.35], [6.89, 6.66, 7.56], [2.33, 6.88, 0.73]], "Si": [[9.3, 2.91, 7.85], [1.67, 0.4, 6.5], [2.74, 8.53, 0.29], [7.99, 0.2, 8.06], [8.18, 5.77, 10.42], [6.79, 5.06, 3.32], [2.01, 2.95, 8.78], [2.58, 5.51, 10.69], [9.05, 7.01, 1.13], [3.05, 0.8, 9.03], [0.67, 4.49, 9.92], [0.1, 4.9, 2.71], [0.9, 6.82, 1.75], [1.62, 0.21, 1.5], [4.17, 1.72, 2.25], [5.84, 2.31, 0.14], [3.73, 1.66, 5.68], [7.53, 3.6, 10.11], [9.87, 5.68, 8.81], [5.63, 7.03, 6.4], [6.68, 10.95, 2.02], [5.03, 5.33, 4.82], [8.2, 9.99, 10.68], [2.04, 5.55, 5.89], [7.56, 7.03, 4.26], [10.09, 5.29, 4.88], [9.59, 1.49, 10.26], [5.72, 8.6, 0.4], [4.08, 9.84, 2.57], [4.11, 7.51, 8.96], [3.27, 4.7, 7.92], [10.96, 7.43, 6.61], [6.12, 9.62, 4.82], [9.63, 8.77, 8.63], [2.82, 7.72, 6.28], [9.56, 3.27, 1.82], [8.3, 0.52, 4.32], [0.48, 2.34, 7.17], [7.85, 5.39, 6.77], [0.17, 8.91, 3.96], [7.1, 7.32, 9.19], [1.6, 9.15, 8.6], [8.37, 3.3, 3.81], [10.98, 9.12, 0.16], [0.47, 0.2, 4.34], [6.95, 2.37, 6.17], [5.03, 3.91, 6.55], [9.75, 0.32, 1.8], [5.32, 5.22, 1.56], [1.83, 4.17, 4.04], [9.24, 9.83, 5.83], [0.31, 2.67, 4.94], [3.9, 3.57, 0.77]]}}, "density": {"method": "It's an input.", "g_per_cm3": 2.54}, "pressure": {"method": "The static pressure at that density, in r²SCAN+rVV10 by our DFT code.", "known_error": "It was within 1.5 GPa of VASP's in 19 films. It depends on the quench, and isn't a prediction of a deposited film's stress.", "gpa": 2.9}, "thermal_conductivity": {"method": "Calculated by the harmonic theory of Allen and Feldman, in r²SCAN+rVV10 without spin, by our plane-wave PAW DFT code. That relaxed the cell's atoms again at its volume, to 0.003 eV/Å, and found its force constants by perturbation theory, at 500 eV and the k-point (¼, ¼, ¼). They were interpolated to 4×4×4 wavevectors, with the long-ranged forces of the Born charges. A mode's diffusivity sums its couplings to the others by the heat flux, and we gave that sum's delta function a Gaussian's standard deviation of 1.6 meV, which is four spacings of the lower half of the modes. The modes have Bose–Einstein statistics, and the structure is frozen at every temperature. Anharmonicity, the long free paths of sound waves, any electrons' heat and a film's interfaces are left out.", "known_error": "It failed its check, and can read far too low. For 17 films of silicon nitride, silicon and carbon at room temperature, it gave a median 0.7 of the measured value, and 0.4 to 1.0 for eight in ten. It told them apart no better than one constant does. Hydrogenated silicon came out at a third of the measured value, and a bulk diamond-like carbon at under a tenth. Three carbon films read 0.8 to 1.5 at room temperature, and 0.4 to 0.9 at 100 K.", "cautions": ["Some of these results are doubtful; see the notes after them."], "at_300_k_w_per_m_k": 0.949, "along_x_y_and_z_at_300_k_w_per_m_k": [0.996, 0.902, 0.948], "by_temperature_w_per_m_k": {"100 K": 0.413, "150 K": 0.619, "200 K": 0.766, "250 K": 0.871, "300 K": 0.949, "400 K": 1.05, "500 K": 1.11, "600 K": 1.15}, "notes_on_the_results": {"cautions": ["In this cell, halving or doubling the Gaussian changes the value at 100 K by 15%."]}}, "dielectric_response": {"method": "Perturbation theory in r²SCAN+rVV10 by our DFT code, on a shifted 2×2×2 mesh, with the ions' part from the harmonic modes at Γ. One soft mode can dominate that part in a cell.", "known_error": "These weren't checked against measurements, and defect levels in a quenched cell's gap can inflate them. In 16 cells the electronic constant was a median 7% above that of a method in VASP, and the static one 11%.", "electronic_dielectric_constant": 6.05, "static_dielectric_constant": 9.97, "mean_born_charges_e": {"H": -0.51, "N": -2.79, "Si": 2.23}}, "run_times": ["r²SCAN+rVV10 relaxation, perturbation theory with a field and Allen–Feldman sums in our DFT code (115 atoms): 855 s on 16 vCPUs (AMD EPYC)."]}